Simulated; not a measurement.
{"formula": "V3Ni", "space_group": "Pm-3n", "property": "phonon-limited electrical resistivity", "method": {"name": "An attempt at harmonic phonons and their coupling to the electrons by linear response in r²SCAN, without spin–orbit coupling, and then at the Boltzmann equation, whose result our own script scales to the converged plasma energy", "program": "dft", "known_error": "In our tests it gave 0.35 to 1.6 times the measured resistivities of 37 compounds, and typically 0.85 times."}, "notes": ["Spin fluctuations are left out, and if they are strong here they would add to the resistivity."], "caution": "Some of these results are doubtful; see the notes after them.", "structure": {"cell": {"a": 4.641}, "sites": [["V", "6c", 0.25, 0, 0.5], ["Ni", "2a", 0, 0, 0]], "relaxed_in": "r²SCAN", "starting_structure": "a calculated one from the Materials Project"}, "values": {"resistivity_300K_microohm_cm": null}, "ground_state": {"method": "r²SCAN", "program": "dft", "energy_above_hull_meV_per_atom": 0, "magnetic_order": "antiferromagnetic"}, "notes_on_the_results": {"notes": ["No value is given. The ground state has moments, which a run in PBEsol didn't keep, and this calculation is of the crystal without them.", "The run's numbers follow all the same. They may be far off.", "The DFT code relaxed the crystal again in r²SCAN, where its volume is 0.4% smaller. Linear response gave its harmonic phonons and their coupling to the electrons, on a mesh that stands for a supercell 14 Å wide. The electrons' smearing of 0.4 eV, with which the phonons were calculated, can hide a weak charge-density wave. For the sums over the Fermi surface, the phonons and their coupling were interpolated onto a much denser mesh.", "By the Boltzmann equation, phonons give a perfect crystal 99.0 μΩ cm at 300 K.", "Carriers, in r²SCAN: a plasma energy of 2.88 eV, 1.09 states per eV per atom at the Fermi level, and a root mean square speed of 0.19 × 10⁶ m/s.", "Scattering: λ = 0.82, and λ_tr = 0.83 with each collision counted by how much it turns the current. Half of λ_tr comes from phonons under 24.7 meV. The lifetime, by Drude's formula, is 5.98 fs.", "In μΩ cm, the resistivity is 1207 λ_tr over the square of the plasma energy in eV, times 0.92 for how fully 300 K excites the phonons, and times 0.89 for the rest: the current favours the states that scatter least, and the bands change within kT of the Fermi level. With only the temperature and the phonons' excitation changed, as in Ziman's formula, it rises by 0.390% per K at 300 K, and falls to 9.47 μΩ cm at 77 K, where that formula errs high. Half of the resistivity at 77 K comes from phonons under 22.7 meV.", "The mean free path, weighted by the current, is 1.88 nm. That is so short that a real crystal's resistivity would begin to saturate, below this value. A square wire 8 nm wide along an edge of the cubic cell would have 116 μΩ cm, if its walls scatter every electron diffusely. Wires in other directions may differ: in our two tests on cubic metals, they gave up to 7% more in NiAl, and about twice as much in ReO₃.", "By Drude's formula, the resistivity is scaled from the plasma energy on the Fermi surface's mesh to the converged one. The mean free path isn't scaled, and its change with the mesh isn't given. With an eighth of the points on the mesh for the Fermi surface, the resistivity comes out 1% lower, and the wire's differs by 1%. The density of states on the mesh for the Fermi surface is 6% above the converged one, so λ is probably about as much too high. The figure that is given for the states at the Fermi level is the converged one, and not the mesh's. The phonons' own mesh wasn't refined. The phonons were calculated directly at none of the wavevectors that would double the primitive cell, so an instability there could be missed.", "The remaining notes are on the crystal's structure and ground state.", "DFT often gives a metal weak moments that the real one lacks, so this one's may not be real."]}, "run_times": {"this_property": ["r²SCAN single point, 2 runs (8 atoms): 4 s (5×5×5 k-mesh) and 6 s (864 k-points) on 4 vCPUs (AMD EPYC).", "r²SCAN relaxation (8 atoms, 500 k-points, 6 steps): 9 s on 4 vCPUs (AMD EPYC).", "r²SCAN DFPT electron–phonon coupling with its ground state, Boltzmann resistivity and Eliashberg equations (8 atoms, 6×6×6 k-mesh, 3×3×3 q-mesh, 18×18×18 fine k- and q-mesh): 8.0 min on 16 vCPUs (AMD EPYC).", "Together these used 2.2 vCPU-hours."]}}